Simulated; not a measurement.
{"formula": "NbOTe4Cl4", "space_group": "P-1", "property": "band gap", "method": {"name": "HSE06, without phonons or spin–orbit coupling, but for the values that name the coupling", "program": "dft", "known_error": "We have no test on such crystals, and in our tests on other compounds of early transition metals HSE06 was usually wider than the measured gap, mostly an edge of absorption, by 0.4 to 1.0 eV."}, "notes": ["The change that spin–orbit coupling makes to the gap is from HSE06 made self-consistent with it.", "Coordinates of k are in the reciprocal axes of the conventional cell."], "values": {"band_gap_eV": 1.2, "gap_type": "direct", "valence_top_at": "zone-boundary point k = (0, 0.5, 0.5)", "conduction_bottom_at": "zone-boundary point k = (0, 0.5, 0.5)", "least_direct_gap_eV": 1.2, "band_gap_with_spin_orbit_eV": 1.16, "gap_type_with_spin_orbit": "indirect", "least_direct_gap_with_spin_orbit_eV": 1.2}, "structure": {"cell": {"a": 7.804, "b": 12.143, "c": 12.643, "alpha": 80.82, "beta": 82.1, "gamma": 79.49}, "sites": [["Nb", "2i", 0.0582, 0.2622, 0.2736], ["Nb", "2i", 0.4409, 0.7364, 0.7305], ["O", "2i", 0.1701, 0.727, 0.7287], ["O", "2i", 0.3356, 0.2522, 0.2711], ["Te", "2i", 0.0796, 0.7494, 0.0775], ["Te", "2i", 0.2156, 0.7686, 0.3869], ["Te", "2i", 0.2352, 0.3437, 0.8782], ["Te", "2i", 0.2294, 0.1517, 0.6453], ["Te", "2i", 0.252, 0.6233, 0.2396], ["Te", "2i", 0.2705, 0.3631, 0.6537], ["Te", "2i", 0.4315, 0.9286, 0.2789], ["Te", "2i", 0.4819, 0.142, 0.9191], ["Cl", "2i", 0.0397, 0.3754, 0.4129], ["Cl", "2i", 0.0812, 0.4238, 0.1363], ["Cl", "2i", 0.086, 0.0941, 0.3993], ["Cl", "2i", 0.1462, 0.1437, 0.1304], ["Cl", "2i", 0.3236, 0.878, 0.8464], ["Cl", "2i", 0.3896, 0.8854, 0.581], ["Cl", "2i", 0.433, 0.5947, 0.8824], ["Cl", "2i", 0.4914, 0.5984, 0.6088]], "relaxed_in": "r²SCAN+rVV10", "starting_structure": "a measured one from the Crystallography Open Database"}, "ground_state": {"method": "r²SCAN+rVV10", "program": "dft", "energy_above_hull_meV_per_atom": 4, "band_gap_eV": 0.77, "band_gap_with_spin_orbit_eV": 0.77, "magnetic_order": "none"}, "notes_on_the_results": {"notes": ["The valence bands are as high at the zone-boundary point k = (0, 0.5, 0), to within 0.01 eV."]}, "run_times": {"this_property": ["HSE06 single point with band energies, 2 runs (40 atoms, 4 k-points): 55 s (bands at 6 k-points) and 77 s (bands at 2 k-points) on 32 vCPUs (Intel Xeon).", "HSE06 single point (40 atoms, 4 k-points): 34 s on 32 vCPUs (Intel Xeon).", "HSE06+SOC single point with band energies (40 atoms, 4 k-points, bands at 2 k-points): 10 min on 32 vCPUs (Intel Xeon).", "Together these used 6.9 vCPU-hours."]}}